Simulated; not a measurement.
{"formula": "LaNi5", "space_group": "P6/mmm", "property": "the elastic constants, and the bulk, shear and Young's moduli", "method": {"name": "small strains, starting from the crystal as relaxed in PBE+D3", "program": "our DFT code", "run_in": "PBE+D3", "as_run": ["Our DFT code strained the relaxed crystal, in PBE+D3."], "in_general": "The cell is strained slightly along each independent direction, its atoms are relaxed, and the elastic constants are read from the stresses, in the ground state's own method and magnetic order. The moduli are Hill's means for a dense polycrystal at 0 K. They say how a perfect crystal gives at first, and nothing of when it yields or breaks. Our DFT code, VASP or ABINIT gives the forces and stresses, and our own scripts fit the constants to them. Outside our DFT code they also relax the atoms, and they correct VASP's stress for its cutoff."}, "notes": ["Our DFT code strained the relaxed crystal, in PBE+D3."], "structure": {"cell": {"a": 4.936, "c": 3.942}, "sites": [["La", "1a", 0, 0, 0], ["Ni", "2c", "1/3", "2/3", 0], ["Ni", "3g", 0.5, 0, 0.5]], "relaxed_in": "PBE+D3", "starting_structure": "a measured one from the Crystallography Open Database"}, "values": {"bulk_modulus_in_GPa": 148, "shear_modulus_in_GPa": 66, "Young's_modulus_in_GPa": 173}, "notes_on_the_results": {"notes": ["Elastic constants in GPa (atoms relaxed under strains of about 2%, x along a and y in the plane of a and b): C₁₁ = 223, C₁₂ = 115, C₁₃ = 94.1, C₃₃ = 286, C₄₄ = 69.5.", "A polycrystal, by Hill's mean: bulk modulus 148 GPa, shear modulus 66.1 GPa, Young's modulus 173 GPa, Poisson's ratio 0.31."]}, "run_times": {"this_calculation": ["Our DFT code, PBE+D3 relaxation in a fixed cell for the elastic constants, 5 runs (6 atoms, 3,332 k-points, spin-polarised): from 9 s (1 step) to 3.3 min (4 steps) on 16 vCPUs, summing to 6.6 min."]}}